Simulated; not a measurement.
{"formula": "K2SrUSe4", "space_group": "P2/m", "property": "electric field gradients and quadrupole couplings", "method": {"name": "r²SCAN+rVV10", "program": "dft", "known_error": "In our tests on 74 crystals, none a known magnet or with a U, 83 quadrupole couplings lay typically 10% from the measured ones, but small ones can be far off, and in four salts with nearly degenerate d orbitals Fe's Mössbauer splittings were mostly 1.6 to 3 times too large."}, "notes": ["The gradients are for atoms at rest. Vzz is the tensor's principal value of largest size. A coupling is the size of eQVzz/h, for the isotope's tabulated quadrupole moment Q (Stone, IAEA, INDC(NDS)-0833, 2021). A site's number counts its element's sites in the structure's order.", "Spin–orbit coupling is left out, which can move the gradients at and beside U. In our tests it moved some heavy elements' by next to nothing, and Bi's in Bi₂Se₃ by over half.", "The gradients are those of the magnetic state, whose order, uneven filling of the orbitals or slight distortion can give a site a gradient or an asymmetry that the structure's symmetry forbids. Where it makes a site's atoms differ, the largest is given. An NQR line leaves out the hyperfine field of that order, which would split it.", "The remaining notes are on the crystal's structure and ground state.", "A partly filled 5f shell has several states in r²SCAN, and a calculation can end in one that is up to 0.1 eV per atom above the lowest, with another gap and another ranking of the magnetic orders.", "The ground state's moments on uranium are the spins alone, without the orbital moments that spin–orbit coupling brings. The real moments on uranium, and their order, may be quite different, or they may vanish.", "r²SCAN puts the filled 5f levels of uranium too high and the empty ones too low, so the real gap may be much wider than r²SCAN's.", "r²SCAN+rVV10 can choose the wrong magnetic order, or give one to a crystal that really has none."], "caution": "Some of these results are doubtful; see the notes after them.", "values": {"sites": {"K1": {"Vzz_1e21_V_per_m2": -0.89, "asymmetry": 0.21, "Vzz_axis": "at 43° to its shortest bond (to Se)", "isotope": "39K", "quadrupole_coupling_size_MHz": 1.3, "highest_NQR_line_MHz": 0.655}, "K2": {"Vzz_1e21_V_per_m2": -1.36, "asymmetry": 0.42, "Vzz_axis": "at 42° to its shortest bond (to Se)", "isotope": "39K", "quadrupole_coupling_size_MHz": 1.98, "highest_NQR_line_MHz": 1.02}, "Sr": {"Vzz_1e21_V_per_m2": 2.71, "asymmetry": 0.76, "isotope": "87Sr", "quadrupole_coupling_size_MHz": 20.0, "highest_NQR_line_MHz": 3.17}, "U": {"Vzz_1e21_V_per_m2": null}, "Se1": {"Vzz_1e21_V_per_m2": 2.94, "asymmetry": 0.84}, "Se2": {"Vzz_1e21_V_per_m2": -4.05, "asymmetry": 0.0}}}, "structure": {"cell": {"a": 7.543, "b": 4.353, "c": 7.911, "beta": 108.2}, "sites": [["K", "1a", 0, 0, 0], ["K", "1e", 0.5, 0.5, 0], ["Sr", "1f", 0, 0.5, 0.5], ["U", "1g", 0.5, 0, 0.5], ["Se", "2m", 0.2641, 0, 0.7129], ["Se", "2n", 0.2804, 0.5, 0.2899]], "relaxed_in": "r²SCAN+rVV10", "starting_structure": "a calculated one from the Alexandria database"}, "ground_state": {"method": "r²SCAN+rVV10", "program": "dft", "energy_above_hull_meV_per_atom": 7, "magnetic_order": "ferromagnetic", "kind_of_order_is_decided_in_this_method": false}, "notes_on_the_results": {"notes": ["In 10²¹ V/m², Vzz comes out as +3.2 (asymmetry 0.80) at U. That isn't given as a value, since the f shell may be partly filled, and this calculation can't be relied on for which of its orbitals are filled.", "Where the asymmetry is near 1, Vzz's sign and axis say little.", "The remaining notes are on the crystal's structure and ground state.", "The magnetic order is undecided, since the lowest states are too close to rank with confidence."]}, "run_times": {"this_property": ["r²SCAN+rVV10 single point with electric field gradients (8 atoms, 160 k-points, spin-polarised): 6.2 min on 16 vCPUs (Intel Xeon)."]}}